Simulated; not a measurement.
{"formula": "Ba3Y4O9", "space_group": "R32", "property": "core-level binding energy in X-ray photoemission", "of": {"line": "Ba 3d5/2"}, "method": {"name": "HSE06 without the valence electrons' spin–orbit coupling, with a core electron taken out of one atom in a supercell of 64 atoms, and the valence electrons relaxed (ΔSCF)", "program": "dft", "known_error": "In our tests without moments, this calculation in HSE06 put 15 measured lines of elements past Ti too low by 0.4 to 2.8 eV, and in our runs it put the 3d lines of Ba and Cs about 5 eV below estimates that add r²SCAN's shift to the metal's measured line, so only differences between one element's crystals should be set against measurements."}, "notes": ["The hole leaves the supercell charged. The DFT code adds 0.52 eV for its periodic images, with the electrons' permittivity of 3.9 to 4.0 that it gives in r²SCAN.", "Counted from the valence band's top, an energy tells as much of that top as of the atom's charge, and a spectrum that is counted from the Fermi level would lie higher.", "The sites of Ba are numbered as the structure lists them, and a value without a site is the mean over its atoms.", "The energies are the calculation's own, with no measured line to set their scale. In the supercell, the DFT code's search for a lower state of the electrons was off. Satellites, vibrations and surfaces are left out.", "The remaining notes are on the crystal's structure and ground state.", "The gap in r²SCAN is typically 20 to 30% too narrow, by our tests."], "values": {"binding_energy_from_the_valence_band_top_eV": 773.61, "binding_energy_from_the_valence_band_top_by_site_eV": {"Ba1": 773.75, "Ba2": 773.54}, "counted_from": "the valence band's top"}, "structure": {"cell": {"a": 6.096, "c": 25.438}, "sites": [["Ba", "3a", 0, 0, 0], ["Ba", "6c", 0, 0, 0.4169], ["Y", "6c", 0, 0, 0.1565], ["Y", "6c", 0, 0, 0.2819], ["O", "9d", 0.4357, 0, 0], ["O", "18f", 0.0138, 0.5694, 0.4437]], "relaxed_in": "r²SCAN", "starting_structure": "a calculated one from the Materials Project"}, "ground_state": {"method": "r²SCAN", "program": "dft", "energy_above_hull_meV_per_atom": 24, "magnetic_order": "none"}, "notes_on_the_results": {"notes": ["The same calculation in plain r²SCAN gives a mean of 777.17 eV. Part of that difference is the core's own, and alike in all of the element's crystals.", "The remaining notes are on the crystal's structure and ground state.", "The crystal's relaxation began in space group R3 with 16 atoms in the primitive cell, and ended within 0.03 Å of the higher symmetry of space group R32."]}, "run_times": {"this_property": ["HSE06 single point (16 atoms, 16 k-points): 22 s on 16 vCPUs (AMD EPYC).", "r²SCAN DFPT permittivity and Born charges with their ground state (16 atoms, 32 k-points, 144-point k-mesh for the field's response in a reduced basis): 90 s on 16 vCPUs (AMD EPYC).", "pydefect, image-charge correction: 1 s on 4 vCPUs (Intel Xeon).", "HSE06 ΔSCF core-level binding energy from a ground state and a spin-polarised core-hole run, 2 runs (64 atoms, 4 k-points): 9.2 to 9.9 min each on 16 vCPUs (AMD EPYC).", "r²SCAN single point (16 atoms, 16 k-points): 7 s on 4 vCPUs (AMD EPYC).", "r²SCAN ΔSCF core-level binding energy from a ground state and a spin-polarised core-hole run, 2 runs (64 atoms, 4 k-points): 20 to 25 s each on 16 vCPUs (AMD EPYC).", "Together these used 5.8 vCPU-hours."]}}